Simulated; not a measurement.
{"formula": "Sc2Te", "space_group": "Pnma", "property": "electric field gradients and quadrupole couplings", "method": {"name": "r²SCAN", "program": "dft", "known_error": "In our tests on 74 crystals, 83 quadrupole couplings of various elements lay typically 10% from the measured ones, and within 25% four times in five, though small ones can be far off."}, "notes": ["The gradients are for atoms at rest. Vzz is the tensor's principal value of largest size. A coupling is the size of eQVzz/h, for the isotope's tabulated quadrupole moment Q (Stone, IAEA, INDC(NDS)-0833, 2021). A site's number counts its element's sites in the structure's order.", "Spin–orbit coupling is left out, which can move the gradients at and beside Te. In our tests it moved some heavy elements' by next to nothing, and Bi's in Bi₂Se₃ by over half."], "caution": "Some of these results are doubtful; see the notes after them.", "values": {"sites": {"Sc1": {"Vzz_1e21_V_per_m2": 1.89, "asymmetry": 0.18, "Vzz_axis": "at 58° to its shortest bond (to Te)", "isotope": "45Sc", "quadrupole_coupling_size_MHz": 10.0, "highest_NQR_line_MHz": 2.14}, "Sc2": {"Vzz_1e21_V_per_m2": -2.65, "asymmetry": 0.4, "Vzz_axis": "at 81° to its shortest bond (to Te)", "isotope": "45Sc", "quadrupole_coupling_size_MHz": 14.1, "highest_NQR_line_MHz": 2.98}, "Sc3": {"Vzz_1e21_V_per_m2": -2.52, "asymmetry": 0.68, "Vzz_axis": "towards a neighbouring Te", "isotope": "45Sc", "quadrupole_coupling_size_MHz": 13.4, "highest_NQR_line_MHz": 2.73}, "Sc4": {"Vzz_1e21_V_per_m2": -1.11, "asymmetry": 0.61, "Vzz_axis": "along b", "isotope": "45Sc", "quadrupole_coupling_size_MHz": 5.92, "highest_NQR_line_MHz": 1.22}, "Sc5": {"Vzz_1e21_V_per_m2": -1.88, "asymmetry": 0.36, "Vzz_axis": "at 63° to its shortest bond (to Te)", "isotope": "45Sc", "quadrupole_coupling_size_MHz": 9.99, "highest_NQR_line_MHz": 2.11}, "Sc6": {"Vzz_1e21_V_per_m2": -1.74, "asymmetry": 0.27, "Vzz_axis": "along c", "isotope": "45Sc", "quadrupole_coupling_size_MHz": 9.28, "highest_NQR_line_MHz": 1.97}, "Te1": {"Vzz_1e21_V_per_m2": -3.85, "asymmetry": 0.3}, "Te2": {"Vzz_1e21_V_per_m2": 8.74, "asymmetry": 0.51}, "Te3": {"Vzz_1e21_V_per_m2": -8.88, "asymmetry": 0.53}}}, "structure": {"cell": {"a": 20.21, "b": 3.945, "c": 10.705}, "sites": [["Sc", "4c", 0.009, 0.25, 0.1058], ["Sc", "4c", 0.1072, 0.25, 0.8402], ["Sc", "4c", 0.1643, 0.25, 0.5336], ["Sc", "4c", 0.2715, 0.25, 0.2536], ["Sc", "4c", 0.3633, 0.25, 0.5687], ["Sc", "4c", 0.4684, 0.25, 0.8796], ["Te", "4c", 0.1252, 0.25, 0.2765], ["Te", "4c", 0.235, 0.25, 0.9686], ["Te", "4c", 0.4247, 0.25, 0.1436]], "relaxed_in": "r²SCAN", "starting_structure": "a calculated one from the Materials Project"}, "ground_state": {"method": "r²SCAN", "program": "dft", "energy_above_hull_meV_per_atom": 0, "magnetic_order": "none"}, "notes_on_the_results": {"notes": ["At Te1, Te2 and Te3, a coarser mesh of k-points may change the gradient by up to a quarter, or by 0.04 × 10²¹ V/m² where it is small."]}, "run_times": {"this_property": ["r²SCAN single point with electric field gradients, 2 runs (36 atoms): 35 s (56 k-points) and 55 s (120 k-points) on 16 vCPUs (AMD EPYC)."]}}